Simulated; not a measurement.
{"formula": "YGe", "space_group": "Pnma", "property": "Bader charges", "method": {"name": "r²SCAN, with Bader's analysis of the density", "program": "our DFT code", "known_error": "In our tests on over 100 crystals, our DFT code's and VASP's mean charges of an element differed by 0.01 e in the median, and by about 0.3 e at most, in perchlorates, where our DFT code's match a calculation with all the electrons."}, "notes": ["A Bader charge is not an oxidation state: in a salt it's usually smaller, and in an alloy it also counts how the atoms share the space.", "Our own script averages the atoms' charges, and gives any maximum of the density on a bond between two like atoms of a non-metal or metalloid to those atoms.", "Electrons between the atoms, as in an electride, count as an atom's unless the density has a maximum there."], "values": {"mean_charges_e": {"Y": 1.52, "Ge": -1.52}, "mean_basin_volumes_Å3": {"Y": 17.2, "Ge": 28.2}}, "structure": {"cell": {"a": 7.973, "b": 3.941, "c": 5.78}, "sites": [["Y", "4c", 0.1804, 0.25, 0.1188], ["Ge", "4c", 0.0416, 0.25, 0.6426]], "relaxed_in": "r²SCAN", "starting_structure": "a calculated one from the Alexandria database"}, "ground_state": {"method": "r²SCAN", "program": "our DFT code", "energy_above_hull_meV_per_atom": 0, "magnetic_order": "none"}, "run_times": {"this_property": ["Our DFT code, r²SCAN single point with Bader charges (8 atoms, 490 k-points): 21 s on 4 vCPUs (AMD EPYC)."]}}